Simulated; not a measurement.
{"formula": "C17H15NO", "space_group": "P-1", "property": "orbital make-up of the electronic states", "method": {"name": "r²SCAN+rVV10, with Löwdin's projections of the states", "program": "our DFT code", "known_error": "In our tests on 61 crystals, our DFT code and VASP agreed within 0.05 eV on a centre and 1 point on a share nine times in ten, but another choice of orbitals often changes a share by 10 to 60% of itself, and typically moves a centre by 0.1 eV, or by 0.3 for an early metal's d and 0.7 for a metal's p."}, "notes": ["Our DFT code projects the states on free atoms' orbitals, made orthogonal by Löwdin's method, and our own script averages over energy, so counts and shares are approximate.", "A shell's centre is the mean energy of the middle 80% of its filled states, over all its element's atoms, and its marks are the means around their 10% and 90% points. Its count includes its share of the bonds, so a formally empty shell has one too.", "Energies are from the valence-band top, and states are counted down to −12 eV. A shell may have gaps between its marks, so its centre is a mean and needn't be a level. Weight in a distant band can pull a mark far out, and the centre too.", "The shares of the highest filled and the lowest empty state are means over any states that are degenerate with them. Those within 0.3 eV can differ, since a flatter band nearby can outweigh that state.", "The rest of the states lies in shells that aren't named, such as most elements' outer s, or in no orbital, as between the atoms.", "The remaining notes are on the crystal's structure and ground state.", "In a crystal of molecules, the gap in r²SCAN+rVV10 was typically 35 to 45% narrower than by G₀W₀ in our tests."], "caution": "Some of these results are doubtful; see the notes after them.", "structure": {"cell": {"a": 7.135, "b": 7.53, "c": 11.716, "alpha": 86.14, "beta": 76.63, "gamma": 84.79}, "sites": [["C", "2i", 0.0254, 0.4234, 0.3445], ["C", "2i", 0.0217, 0.9002, 0.7482], ["C", "2i", 0.0477, 0.6791, 0.06], ["C", "2i", 0.0576, 0.0685, 0.7953], ["C", "2i", 0.0682, 0.8497, 0.1153], ["C", "2i", 0.1543, 0.1316, 0.277], ["C", "2i", 0.1519, 0.6079, 0.6778], ["C", "2i", 0.1779, 0.2928, 0.3215], ["C", "2i", 0.1743, 0.767, 0.7243], ["C", "2i", 0.2414, 0.1454, 0.737], ["C", "2i", 0.2545, 0.6164, -0.0003], ["C", "2i", 0.2998, 0.1455, 0.614], ["C", "2i", 0.3634, 0.7809, 0.9906], ["C", "2i", 0.3615, 0.2186, 0.7976], ["C", "2i", 0.4151, 0.7066, 0.3844], ["C", "2i", 0.4699, 0.7067, 0.2626], ["C", "2i", 0.469, 0.2179, 0.5544], ["H", "2i", 0.0245, 0.4175, 0.8751], ["H", "2i", 0.042, 0.549, 0.3798], ["H", "2i", 0.0387, 0.2913, 1.006], ["H", "2i", 0.2105, 0.0882, 0.5648], ["H", "2i", 0.2735, 0.0297, 0.263], ["H", "2i", 0.2723, 0.508, 0.6589], ["H", "2i", 0.2701, 0.565, 0.913], ["H", "2i", 0.3164, 0.3159, 0.3386], ["H", "2i", 0.3047, 0.0221, 0.0707], ["H", "2i", 0.3124, 0.7905, 0.7423], ["H", "2i", 0.2834, 0.6499, 0.4321], ["H", "2i", 0.3186, 0.5122, 0.0522], ["H", "2i", 0.325, 0.2152, 0.8926], ["H", "2i", 0.3797, 0.6488, 0.2144], ["H", "2i", 0.512, 0.215, 0.4596], ["O", "2i", 0.4696, 0.2023, 0.0641], ["N", "2i", 0.2476, 0.9072, 0.0572]], "relaxed_in": "r²SCAN+rVV10", "starting_structure": "a measured one from the Crystallography Open Database"}, "values": {"filled_shells": {"C 2p": {"electrons_per_atom": 2.8, "centre_eV": -5.08, "lower_mark_eV": -9.6, "upper_mark_eV": -1.5}, "H 1s": {"electrons_per_atom": 0.7, "centre_eV": -6.15, "lower_mark_eV": -10.4, "upper_mark_eV": -3.3}, "O 2p": {"electrons_per_atom": 4.6, "centre_eV": -4.0, "lower_mark_eV": -7.4, "upper_mark_eV": -1.4}, "N 2p": {"electrons_per_atom": 3.7, "centre_eV": -6.63, "lower_mark_eV": -10.7, "upper_mark_eV": -1.5}}, "shares_within_0.3_eV_of_the_valence_band_top_percent": {"C 2p": 80, "N 2p": 11, "O 2p": 5, "H 1s": 2, "the rest": 1}, "shares_within_0.3_eV_of_the_conduction_band_bottom_percent": {"C 2p": 85, "O 2p": 6, "H 1s": 4, "the rest": 5}, "shares_of_the_highest_filled_state_percent": {"C 2p": 76, "N 2p": 14, "O 2p": 6, "H 1s": 2, "the rest": 1}, "shares_of_the_lowest_empty_state_percent": {"C 2p": 86, "O 2p": 5, "H 1s": 3, "the rest": 5}}, "ground_state": {"method": "r²SCAN+rVV10", "program": "our DFT code", "energy_above_hull_meV_per_atom": 156, "magnetic_order": "none"}, "notes_on_the_results": {"notes": ["What a shell has below the lowest energy that is counted, as in the 2s bands of N, O and F, is left out, so its count can be short. That limit may run through a band here, so the marks and centres of H 1s and N 2p may depend on it.", "The remaining notes are on the crystal's structure and ground state.", "Its volume ends 8% smaller than in the measured structure from which it began. The calculation leaves out thermal and zero-point expansion."]}, "run_times": {"this_property": ["Our DFT code, r²SCAN+rVV10 single point with density of states (68 atoms, 48 k-points, 320-point k-mesh for the density of states): 3.9 min on 16 vCPUs (Intel Xeon)."]}}